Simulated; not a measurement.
{"formula": "Cu2HgI3Br", "space_group": "Cm", "property": "Bader charges", "method": {"name": "r²SCAN+rVV10, with Bader's analysis of the density", "program": "our DFT code", "known_error": "In our tests on over 100 crystals, our DFT code's and VASP's mean charges of an element differed by 0.01 e in the median, and by about 0.3 e at most, in perchlorates, where our DFT code's match a calculation with all the electrons."}, "notes": ["A Bader charge is not an oxidation state: in a salt it's usually smaller, and in an alloy it also counts how the atoms share the space.", "Our own script averages the atoms' charges, and gives any maximum of the density on a bond between two like atoms of a non-metal or metalloid to those atoms.", "The values leave out spin–orbit coupling.", "The remaining notes are on the crystal's structure and ground state.", "r²SCAN binds monovalent Cu in halides too weakly against divalent Cu and the metal, by 0.3 to 0.5 eV for each Cu atom in our tests against measurement. So it makes the real CuCl, CuBr and CuI unstable, and halides with less Cu too stable.", "r²SCAN+rVV10 puts Cu's and Ag's filled d levels too high, so such a compound's gap is typically 1 to 2 eV too narrow, and can close."], "values": {"mean_charges_e": {"Cu": 0.42, "Hg": 0.46, "I": -0.27, "Br": -0.48}, "mean_basin_volumes_Å3": {"Cu": 16.3, "Hg": 27.4, "I": 40.4, "Br": 33.8}}, "structure": {"cell": {"a": 8.392, "b": 8.389, "c": 7.351, "beta": 123.77}, "sites": [["Cu", "4b", 0, 0.2446, 0], ["Hg", "2a", 0.0033, 0, 0.5073], ["I", "2a", 0.4071, 0, 0.7636], ["I", "4b", 0.3701, 0.2252, 0.2452], ["Br", "2a", 0.8757, 0, 0.7789]], "relaxed_in": "r²SCAN+rVV10", "starting_structure": "a calculated one from the Open Quantum Materials Database"}, "ground_state": {"method": "r²SCAN+rVV10", "program": "our DFT code", "energy_above_hull_meV_per_atom": 19, "magnetic_order": "none"}, "run_times": {"this_property": ["Our DFT code, r²SCAN+rVV10 single point with Bader charges (7 atoms, 180 k-points): 67 s on 4 vCPUs (Intel Xeon)."]}}